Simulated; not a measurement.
{"formula": "Na2CdGe2S6", "space_group": "Cc", "property": "relaxed structure and ground state", "method": {"name": "optB88-vdW", "program": "VASP 6.6.1", "in_general": "The crystal is relaxed with density functional theory in VASP, a plane-wave PAW code, using optB88-vdW, a nonlocal van der Waals functional, with spin. DFT starts from a learned potential's guess (PET-MAD or PET-OMat) where that lies near the starting structure, and from the starting structure too where the guess goes far. A few collinear magnetic orders are tried wherever a moment survives, and the relaxation keeps the starting symmetry unless such an order lowers it. All this is at 0 K, for perfectly ordered crystals, without zero-point energy, spin–orbit coupling or a Hubbard U. VASP gives the energies, forces and stresses, and our own optimiser moves the atoms and the cell, with the stress corrected for the finite cutoff."}, "values": {"volume_Å3_per_atom": 24.28, "density_g_per_cm3": 3.08, "formation_energy_eV_per_atom": -0.743, "band_gap_eV": 2.08, "least_direct_gap_eV": 2.08, "magnetic_order": "none"}, "structure": {"cell": {"a": 7.271, "b": 12.721, "c": 11.672, "beta": 98.34}, "sites": [["Na", "4a", 0, 0.0067, 0], ["Na", "4a", 0.1102, 0.302, 0.6367], ["Cd", "4a", 0.1704, 0.2518, 0.2923], ["Ge", "4a", 0.0476, 0.6398, 0.5124], ["Ge", "4a", 0.3549, 0.0235, 0.7649], ["S", "4a", 0.0899, 0.0573, 0.2753], ["S", "4a", 0.12, 0.4334, 0.846], ["S", "4a", 0.3132, 0.3432, 0.1295], ["S", "4a", 0.3441, 0.1874, 0.8193], ["S", "4a", 0.3747, 0.2839, 0.4867], ["S", "4a", 0.3908, -0.0016, 0.5743]], "relaxed_in": "optB88-vdW", "starting_structure": "a measured one from the Crystallography Open Database", "before_relaxation": {"space_group": "Cc", "cell": {"a": 7.312, "b": 12.672, "c": 11.528, "beta": 98.87}, "sites": [["Na", "4a", 0, 0.0115, 0], ["Na", "4a", 0.1003, 0.3, 0.6318], ["Cd", "4a", 0.1667, 0.2487, 0.2923], ["Ge", "4a", 0.0409, 0.6372, 0.5148], ["Ge", "4a", 0.3569, 0.0246, 0.7662], ["S", "4a", 0.0958, 0.0547, 0.2756], ["S", "4a", 0.1126, 0.4341, 0.8487], ["S", "4a", 0.3017, 0.3436, 0.1314], ["S", "4a", 0.3496, 0.1869, 0.8219], ["S", "4a", 0.3713, 0.2794, 0.4874], ["S", "4a", 0.3872, 0.0006, 0.5772]]}}, "measured": ["Measured at an unlisted temperature: a = 7.312 Å, b = 12.672 Å, c = 11.528 Å and β = 98.87° (Li et al., Dalton Transactions, 2017; COD 7041835). The relaxed volume is 1.2% larger. In the measured cell, the relaxed fractional coordinates put every atom within 0.09 Å of its measured place."], "notes_on_the_results": {"notes": ["Relaxed Na₂CdGe₂S₆: space group Cc, 22 atoms in the primitive cell, 24.28 Å³ per atom, 3.08 g/cm³", "Neighbours: Na1 has 6 S at 2.81 to 3.25 Å. Na2 has 5 S at 2.79 to 3.00 Å. Cd has 4 S (1 at 2.54, 2 at 2.56 and 1 at 2.57 Å) [CdS₄ tetrahedron, angles 96 to 120°]. Ge1 and Ge2 have 4 S at 2.18 to 2.32 Å [GeS₄ tetrahedron, angles 97 to 115°]. S1 and S3 have 1 Ge at 2.20 to 2.21 Å, 1 Cd at 2.54 to 2.57 Å and 2 Na at 2.83 to 3.25 Å. S2 and S6 have 2 Ge at 2.28 to 2.32 Å (106 to 109° apart) and 2 Na at 2.85 to 3.21 Å. S4 has 1 Ge at 2.18 Å, 1 Cd at 2.56 Å (Ge–S–Cd 100°) and 1 Na at 2.92 Å. S5 has 1 Ge at 2.22 Å, 1 Cd at 2.56 Å and 2 Na at 2.79 and 2.81 Å. The shortest Cd–Ge distance is 3.54 Å, Ge–Ge 3.67 Å, Na–Ge 3.75 Å and Na–Cd 3.96 Å.", "Formation energy: −0.743 eV per atom, from bcc Na (space group Im-3m), hcp Cd (space group P6_3/mmc), Ge (space group Fd-3m) and orthorhombic S₈ (space group Fddd).", "Magnetism: no moments survive from a start with parallel spins.", "Band gap (optB88-vdW): 2.08 eV, direct, at Γ."]}, "run_times": {"this_calculation": ["The learned potential PET-MAD, first guess at the structure, which DFT may not use (22 atoms): 12 s on 4 vCPUs (AMD EPYC).", "VASP, optB88-vdW single point, 2 runs (22 atoms): 2.0 min (12 k-points, spin-polarised, light settings) and 2.6 min (40 k-points) on 32 vCPUs.", "The learned potential PET-OMat, finite-difference Hessian to precondition DFT's relaxation (22 atoms): 15 s on 4 vCPUs (AMD EPYC).", "VASP, optB88-vdW relaxation (22 atoms, 12 k-points, 4 steps): 4.1 min on 32 vCPUs (AMD EPYC).", "VASP, optB88-vdW single point with band energies (22 atoms, 24 k-points, bands at 64 k-points): 5.5 min on 32 vCPUs (AMD EPYC).", "Together these used 7.6 vCPU-hours."]}}